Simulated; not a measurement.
{"formula": "Cu5InGe", "space_group": "P4/mmm", "property": "relaxed structure and formation energy", "method": {"name": "r²SCAN", "program": "dft", "known_error": "On alloys and other crystals with few anions or none in our tests, it missed measured formation enthalpies by 0.05 eV per atom and volumes by 1.5% on average. Its competing phases and elements may have used any of our builds. Put on one zero, their energies agreed within 0.13 meV per atom in nine of ten, but about one magnetic run in fifty ended in another state."}, "notes": ["A learned potential took the relaxation's first steps, and DFT finished it. No distortion of lower symmetry was looked for, except any that an order of spins or orbitals brings, so the crystal may be unstable against one.", "The hull is built from a list of measured and predicted phases of these elements, in the same method. Most of those were relaxed by a learned potential and then loosely by DFT, which in a few left the potential's cell as it was.", "In our tests the cohesive energies of 22 transition metals missed by 0.4 eV per atom on average, and a compound carries its elements' errors in proportion.", "The states at the Fermi level are averaged over about 0.1 eV.", "A label such as Cu1 counts that element's sites, in the structure's order.", "The formation energy is relative to fcc Cu, tetragonal In and diamond Ge.", "Our list of phases has no other structure of this formula, so none was compared."], "values": {"formation_energy_eV_per_atom": 0.074, "energy_above_hull_meV_per_atom": 92, "cohesive_energy_eV_per_atom": 3.6, "band_gap_eV": 0.0, "states_at_fermi_level_per_eV_per_atom": 0.31, "unenhanced_sommerfeld_coefficient_mJ_per_K2_per_mol_of_atoms": 0.72, "density_g_per_cm3": 8.41, "volume_Å3_per_atom": 14.24, "magnetic_order": "none", "dimensions_of_bonding": 3, "is_polar": false, "nearest_neighbours_Å": {"Cu–Ge": 2.41, "Cu–Cu": 2.67, "Cu–In": 2.67}, "neighbours": {"Cu1": "8 Cu at 2.67 Å and 4 In at 2.82 Å", "Cu2": "2 Ge at 2.41 Å (112° apart), 7 Cu (2 at 2.67, 1 at 2.71 and 4 at 2.82 Å) and 2 In at 2.67 Å", "In": "12 Cu (8 at 2.67 and 4 at 2.82 Å) [cuboctahedron]", "Ge": "8 Cu at 2.41 Å [cube]"}, "shortest_distances_of_other_pairs_Å": {"In–In": 3.99, "Ge–Ge": 3.99}, "lowest_mixture_of_other_formulas": [{"formula": "Cu7In3", "space_group": "P-1", "share_of_atoms": 0.476, "formation_energy_eV_per_atom": -0.038, "structure_is_from": "the Materials Project"}, {"formula": "Cu", "share_of_atoms": 0.381}, {"formula": "Ge", "share_of_atoms": 0.143}], "energy_above_that_mixture_meV_per_atom": 92}, "structure": {"cell": {"a": 3.992, "c": 6.255}, "sites": [["Cu", "1a", 0, 0, 0], ["Cu", "4i", 0, 0.5, 0.2833], ["In", "1c", 0.5, 0.5, 0], ["Ge", "1b", 0, 0, 0.5]], "relaxed_in": "r²SCAN", "before_relaxation": {"source": "a calculated one from the Alexandria database", "space_group": "P4/mmm", "cell": {"a": 4.06, "c": 6.282}, "sites": [["Cu", "1a", 0, 0, 0], ["Cu", "4i", 0, 0.5, 0.2838], ["In", "1c", 0.5, 0.5, 0], ["Ge", "1b", 0, 0, 0.5]]}}, "notes_on_the_results": {"notes": ["No lower state came from starting with parallel spins."]}, "run_times": {"relaxation_and_ground_state": ["The learned potential PET-MAD, first guess at the structure, which DFT may not use (7 atoms): 9 s on 4 vCPUs (AMD EPYC).", "r²SCAN single point, 5 runs (7 atoms): from 5 s (384 k-points, light settings) to 18 s (384 k-points, spin-polarised, light settings) on 4 vCPUs, summing to 51 s.", "r²SCAN relaxation (7 atoms, 384 k-points, 5 steps): 15 s on 4 vCPUs (Intel Xeon).", "r²SCAN relaxation (7 atoms, 968 k-points, 6 steps): 12 s on 16 vCPUs (Intel Xeon).", "r²SCAN single point with band energies (7 atoms, 490 k-points, bands at 209 k-points): 21 s on 4 vCPUs (Intel Xeon).", "Together these used 9.6 vCPU-minutes."]}}